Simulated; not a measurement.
{"formula": "HfPdAu", "space_group": "I4mm", "property": "Mössbauer parameters", "of": {"nucleus": "197Au"}, "method": {"name": "r²SCAN", "program": "dft", "known_error": "Those of linear gold(I) were 11 to 38% too small, and those of square-planar gold(III) up to 1.9 mm/s off, most of all where the measured one is near zero."}, "notes": ["Spin–orbit coupling is left out, which can move the gradients at and beside Hf and Au. In our tests it moved some heavy elements' by next to nothing, and Bi's in Bi₂Se₃ by over half.", "The line was fitted to shifts from −1.47 to +2.45 mm/s, so one outside that range may be further off."], "structure": {"cell": {"a": 3.486, "c": 8.656}, "sites": [["Hf", "2a", 0, 0, 0], ["Pd", "2a", 0, 0, 0.3412], ["Au", "2a", 0, 0, 0.668]], "relaxed_in": "r²SCAN", "starting_structure": "a calculated one from the Open Quantum Materials Database"}, "values": {"sites": {"Au": {"isomer_shift_mm_per_s": null, "quadrupole_splitting_mm_per_s": -1.97, "Vzz_1e21_V_per_m2": -18.6, "asymmetry": 0, "Vzz_axis": "along c (along its bonds to Hf and Pd)"}}}, "ground_state": {"method": "r²SCAN", "program": "dft", "energy_above_hull_meV_per_atom": 0, "magnetic_order": "none"}, "notes_on_the_results": {"notes": ["The parameters are for atoms at rest. Velocities are for the γ ray of 77.3 keV. The splitting has the sign of eQVzz, for the ground level's tabulated quadrupole moment Q of +547 mb (Stone, IAEA, INDC(NDS)-0833, 2021).", "At Au the isomer shift comes out as +4.70 mm/s.", "By Löwdin's projections in the DFT code, Au's d orbitals hold 9.53 electrons, and dxy + dx²−y² − (dxz + dyz)/2 − dz² is +0.04, with z along the axis of Vzz. These counts move charge from anions to cations, so they compare only between sites with like neighbours, and to about 0.03 electron. A positive imbalance makes Vzz more positive, but uneven p orbitals, which aren't counted, often outweigh it.", "The isomer shift is against a source in Pt, from the density at the nucleus by a straight line that is fitted to the measured shifts of 12 sites. It misses those by nearly a fifth of their range, so the shift isn't given as a value."]}, "run_times": {"this_property": ["r²SCAN single point with electric field gradients (3 atoms, 19,773 k-points): 83 s on 4 vCPUs (Intel Xeon).", "r²SCAN single point with electric field gradients on a coarser k-mesh as a check (3 atoms, 7,776 k-points): 61 s on 4 vCPUs (Intel Xeon).", "r²SCAN single point (3 atoms, 4,000 k-points): 32 s on 4 vCPUs (AMD EPYC).", "Together these used 12 vCPU-minutes."]}}